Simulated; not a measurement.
{"formula": "SrZn2Al3", "space_group": "P6/mmm", "property": "relaxed structure and formation energy", "method": {"name": "r²SCAN", "program": "dft", "known_error": "On alloys and other crystals with few anions or none in our tests, it missed measured formation enthalpies by 0.05 eV per atom and volumes by 1.5% on average. Its competing phases and elements may have used any of our builds. Put on one zero, their energies agreed within 0.13 meV per atom in nine of ten, but about one magnetic run in fifty ended in another state."}, "notes": ["A learned potential took the relaxation's first steps, and DFT finished it. No distortion of lower symmetry was looked for, except any that an order of spins or orbitals brings, so the crystal may be unstable against one.", "The hull is built from a list of measured and predicted phases of these elements, in the same method. Most of those were relaxed by a learned potential and then loosely by DFT, which in a few left the potential's cell as it was.", "The states at the Fermi level are averaged over about 0.1 eV.", "The formation energy is relative to fcc Sr (ferromagnetic in r²SCAN, unlike the real metal; the moments lower that metal by about 8 meV per Sr atom), hcp Zn and fcc Al.", "Our list of phases has no other structure of this formula, so none was compared."], "structure": {"cell": {"a": 5.685, "c": 4.201}, "sites": [["Sr", "1a", 0, 0, 0], ["Zn", "2c", "1/3", "2/3", 0], ["Al", "3g", 0.5, 0, 0.5]], "relaxed_in": "r²SCAN", "before_relaxation": {"source": "a calculated one from the Alexandria database", "space_group": "P6/mmm", "cell": {"a": 5.703, "c": 4.283}, "sites": [["Sr", "1a", 0, 0, 0], ["Zn", "2c", "1/3", "2/3", 0], ["Al", "3g", 0.5, 0, 0.5]]}}, "values": {"formation_energy_eV_per_atom": -0.233, "energy_above_hull_meV_per_atom": 50, "cohesive_energy_eV_per_atom": 2.82, "band_gap_eV": 0.0, "states_at_fermi_level_per_eV_per_atom": 0.42, "unenhanced_sommerfeld_coefficient_mJ_per_K2_per_mol_of_atoms": 0.99, "density_g_per_cm3": 4.23, "volume_Å3_per_atom": 19.6, "magnetic_order": "none", "dimensions_of_bonding": 3, "is_polar": false, "nearest_neighbours_Å": {"Zn–Al": 2.67, "Sr–Zn": 3.28}, "neighbours": {"Sr": "6 Zn at 3.28 Å, 12 Al at 3.53 Å and 2 Sr at 4.20 Å", "Zn": "6 Al at 2.67 Å, 3 Zn at 3.28 Å and 3 Sr at 3.28 Å", "Al": "4 Zn at 2.67 Å, 4 Al at 2.84 Å and 4 Sr at 3.53 Å [icosahedron]"}, "lowest_mixture_of_other_formulas": [{"formula": "SrZnAl3", "space_group": "I4mm", "share_of_atoms": 0.762, "formation_energy_eV_per_atom": -0.316, "structure_is_by_analogy": true}, {"formula": "Sr4Zn51", "space_group": "R-3", "share_of_atoms": 0.195, "formation_energy_eV_per_atom": -0.219, "structure_is_from": "the Materials Project"}, {"formula": "Al", "share_of_atoms": 0.043}], "energy_above_that_mixture_meV_per_atom": 50}, "notes_on_the_results": {"notes": ["No lower state came from starting with parallel spins."]}, "run_times": {"relaxation_and_ground_state": ["The learned potential PET-MAD, first guess at the structure, which DFT may not use (6 atoms): 13 s on 4 vCPUs (AMD EPYC).", "r²SCAN single point, 5 runs (6 atoms): from 5 s (324 k-points, light settings) to 8 s (96 k-points, spin-polarised) on 4 vCPUs (AMD EPYC), summing to 34 s.", "r²SCAN relaxation (6 atoms, 441 k-points, 5 steps): 11 s on 4 vCPUs (AMD EPYC).", "r²SCAN relaxation (6 atoms, 972 k-points, 4 steps): 7 s on 16 vCPUs (AMD EPYC).", "r²SCAN single point with band energies (6 atoms, 490 k-points, bands at 171 k-points): 9 s on 4 vCPUs (AMD EPYC).", "Together these used 6.3 vCPU-minutes."]}}